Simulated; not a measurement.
{"formula": "Fe(SO4)F", "space_group": "C2/c", "property": "magnetic ordering temperature, exchange couplings and magnons", "method": {"name": "r²SCAN+U (U = 2.5 eV on Fe) fit to collinear orders' energies, with a classical Monte Carlo", "program": "The DFT code and UppASD 6.0.2", "known_error": "On oxides and fluorides with a U it was mostly too low, and came within a quarter of the measured ordering temperature for 7 of 9 in our first test but only 1 of 11 in a second, where it gave 0.1 to 2 times the measured one, and it was far too high for a ferromagnetic iodide."}, "notes": ["The couplings are from the energies of collinear orders, with the relaxed crystal held. 16 runs were made, in cells of up to 28 atoms. The k-meshes have 30 to 63 points.", "The magnons are from linear spin-wave theory without anisotropy.", "The Curie–Weiss temperature is much rougher than an ordering temperature, and can have the wrong sign where couplings compete.", "A coupling's neighbours are the number of such pairs that an atom of its first site has, on average.", "With the same couplings, quantum spins S would have mean-field and Curie–Weiss temperatures (S + 1)/S times as large as these classical ones.", "With a U the couplings and magnons may still be too strong. Classical spins order too low, which can hide that in the temperature.", "The remaining notes are on the crystal's structure and ground state.", "In our tests on oxides, the gap in r²SCAN with a U missed measured ones by 0.5 eV on average, and was about as often too wide as too narrow.", "r²SCAN+U can choose the wrong magnetic order, or give one to a crystal that really has none."], "structure": {"cell": {"a": 7.345, "b": 7.091, "c": 7.334, "beta": 119.65}, "sites": [["Fe", "4c", 0.25, 0.25, 0], ["S", "4e", 0, 0.1352, 0.25], ["O", "8f", 0.0976, 0.2592, 0.162], ["O", "8f", 0.1615, 0.0174, 0.4187], ["F", "4e", 0, 0.6665, 0.25]], "relaxed_in": "r²SCAN+U (U = 2.5 eV on Fe)", "starting_structure": "a calculated one from the Materials Project"}, "values": {"neel_temperature_K": 114, "mean_field_temperature_K": 228, "curie_weiss_temperature_K": -258, "model_keeps_the_order": true, "magnon_bandwidth_meV": 25, "fastest_magnon_speed_km_per_s": 12, "slowest_magnon_speed_km_per_s": 2.2, "mean_spins_with_what_they_induce_μB": {"Fe": 5.0}, "chief_couplings": [{"pair": "Fe–Fe", "distance_Å": 3.69, "neighbours": 2, "spins": "opposed", "J_meV": -23.1}, {"pair": "Fe–Fe", "distance_Å": 5.1, "neighbours": 2, "spins": "opposed", "J_meV": -2.8}, {"pair": "Fe–Fe", "distance_Å": 5.1, "neighbours": 4, "spins": "parallel", "J_meV": -1.0}, {"pair": "Fe–Fe", "distance_Å": 6.34, "neighbours": 2, "spins": "opposed", "J_meV": -5.6}]}, "measured": ["The measured magnetic order is antiferromagnetic, in a pattern similar to A type, at 2 K, by neutron diffraction, on a powder (Melot et al., Chemistry of Materials, 2011).", "The measured Néel temperature is 100 K, by magnetic susceptibility (Melot et al., Chemistry of Materials, 2011).", "The measured Weiss temperature is −194 K, fitted from 200 to 300 K, from the magnetic susceptibility, on a powder (Melot et al., Chemistry of Materials, 2011).", "A real order can be non-collinear, or repeat over a longer distance than any of the few arrangements that are calculated.", "A measured Weiss temperature is the intercept of a fit, and depends on the range that is fitted and on the crystal field as well as on the exchange.", "Measured: Curie-Weiss temperature -194 K (fitted from 200 to 300 K, from the magnetic susceptibility, on a powder)."], "ground_state": {"method": "r²SCAN+U", "program": "dft", "energy_above_hull_meV_per_atom": 0, "magnetic_order": "antiferromagnetic"}, "notes_on_the_results": {"notes": ["They are fitted to E = −Σ J e·e over pairs of unit vectors, so a positive J favours parallel spins. There are 7 couplings, out to 7.3 Å, which take in those of longer bonds. Of the couplings, 3 are too small to tell from none, and taken as none. The fit misses the energies by 0.28 meV per spin, where those energies span 63 meV per spin.", "All of one atom's couplings add up to: Fe +59.0 meV. In such a sum each counts as positive where it favours this order. In the model, parallel spins lie 63 meV per spin above this order, with the structure held.", "In the model this order is stable against every small turn, so no spiral, canting or other order lies lower."]}, "run_times": {"this_property": ["r²SCAN+U single point, 14 runs (28 atoms, spin-polarised): from 10 s to 61 s (both of those: 36 k-points) on 16 vCPUs, summing to 4.3 min.", "r²SCAN+U single point, 2 runs (14 atoms, 63 k-points, spin-polarised): 34 to 57 s each on 4 vCPUs.", "UppASD, classical Heisenberg Monte Carlo temperature scan with the model's ground state and spin waves (4 spins and 20 couplings per cell, supercells of some thousands of spins): 19 s on 16 vCPUs (AMD EPYC).", "Together these used 81 vCPU-minutes."]}}